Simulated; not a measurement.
{"formula": "Sc4GeTe2Se", "space_group": "P2/m", "property": "band gap", "method": {"name": "HSE06, without phonons or spin–orbit coupling, but for the values that name the coupling", "program": "dft", "known_error": "In our tests HSE06 closed several narrow gaps, of up to 0.3 eV, and an optical one of 0.75 eV. A zero can also be false where the real crystal has a lower symmetry."}, "notes": ["The calculation keeps the crystal's symmetry, so it could miss a gap that needs orbitals or charges to order, or atoms to pair."], "values": {"band_gap_eV": 0.0, "band_gap_with_spin_orbit_eV": 0.0}, "structure": {"cell": {"a": 6.93, "b": 3.997, "c": 7.057, "beta": 109.07}, "sites": [["Sc", "2m", 0.2521, 0, 0.7837], ["Sc", "2n", 0.2303, 0.5, 0.2165], ["Ge", "1a", 0, 0, 0], ["Te", "1f", 0, 0.5, 0.5], ["Te", "1g", 0.5, 0, 0.5], ["Se", "1e", 0.5, 0.5, 0]], "relaxed_in": "r²SCAN", "starting_structure": "a calculated one from the Alexandria database"}, "ground_state": {"method": "r²SCAN", "program": "dft", "energy_above_hull_meV_per_atom": 6, "band_gap_eV": 0.0, "band_gap_with_spin_orbit_eV": 0.0, "magnetic_order": "none"}, "notes_on_the_results": {"notes": ["When HSE06 is made self-consistent with spin–orbit coupling, there is still no gap."]}, "run_times": {"this_property": ["HSE06 single point with band energies (8 atoms, 80 k-points, bands at 9 k-points): 27 s on 16 vCPUs (AMD EPYC).", "r²SCAN+SOC single point with band energies (8 atoms, 144 k-points, with a search for the band edges over many further k-points): 14 s on 16 vCPUs (AMD EPYC).", "HSE06+SOC single point with band energies (8 atoms, 80 k-points, bands at 1 k-point): 2.2 min on 16 vCPUs (AMD EPYC).", "Together these used 47 vCPU-minutes."]}}